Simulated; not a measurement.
{"material": "amorphous Zr₅₆Hf₃₇La₇ oxynitride with 35% N", "family": "amorphous high-κ oxides", "design": {"base": "Zr", "second": "Hf", "second_percent": 37, "third": "La", "third_percent": 7, "fourth": null, "fourth_percent": 0, "nitrogen": 35}, "nominal_atomic_percent": {"Hf": 13.85, "La": 2.62, "N": 21.9, "O": 40.68, "Zr": 20.96}, "method": "One cell of this glass, which learned potentials quenched from the melt and DFT then relaxed. One cell's values scatter about the glass's. Springs kept the hot anions from pairing. So fast a quench leaves more disorder than a real glass has, and the composition may really crystallise or unmix. VASP then calculated the cells in r²SCAN+rVV10 at one k-point, without spin. A cell counts as relaxed if no force is over 0.15 eV/Å. A learned potential proposes how the ions follow a strain or a field, and directions in which it slides are pinned. That can leave one cell's modulus a fifth too high. The moduli are Voigt's averages, an upper bound. Neighbours are counted within 1.32 times the cation's usual distance to its three nearest anions, and their means are over the cations. The mean bond length averages each kind of bond's median. The formation energy is from the elements' crystals and molecules, whose runs had their own cutoff and k-meshes, with no correction. The electrons' responses are plain r²SCAN's. The spectrum is of independent electrons on a finer mesh, with the empty bands raised by HSE06's shift. Tauc's line is fitted where α is 30,000 to 200,000 per cm, and no gap is given where it ends well below the cells' lowest transitions. The index is at 633 nm, from ε∞ in a finite field, with that spectrum's dispersion.", "check_against_measurements": {"summary": "Against measurements on dense films and bulk glasses of oxides and oxynitrides, this method's mean error, and its root-mean-square error in a change, were: density 1% low and 5% (45 cases); Young's modulus 18% low and 21% (29 cases); index 1% high and 3% (34 cases); dielectric constant κ 3% low and 37% (76 cases); Tauc gap 13% low and 23% (31 cases, and 1 with no value). Over amorphous materials of all sorts, they were 1% high and 2% for 50 bond lengths, and 1% high and 13% for 53 coordination numbers. No formation energy or thermal conductivity was compared.", "properties": {"density": {"bar": "met", "least_change_taken_as_resolved": "12%"}, "Young's modulus": {"bar": "missed, with an error in a change of 21% (23% among films), against a bar of 11% and 64% for predicting no change", "least_change_taken_as_resolved": "26%"}, "refractive index": {"bar": "missed, with an error in a change of 4.1% among films, against a bar of 3.5% and 19% for predicting no change", "least_change_taken_as_resolved": "7%"}, "dielectric constant κ": {"bar": "missed, with an error in a change of 37% (45% among films), against a bar of 15% and 90% for predicting no change", "least_change_taken_as_resolved": "57%"}, "Tauc gap": {"bar": "missed, with an error in a change of 23%, against a bar of 9% and 39% for predicting no change", "least_change_taken_as_resolved": "26%"}, "mean bond length": {"bar": "missed, with an error in a change of 2.7% among films, against a bar of 2% and 22% for predicting no change", "least_change_taken_as_resolved": "4%"}, "mean coordination number": {"bar": "missed, with an error in a change of 13% (15% among films), against a bar of 10% and 69% for predicting no change", "least_change_taken_as_resolved": "17%"}}}, "known_limit": "In the comparison with measurements, five of nine films with much La or Zr had a calculated κ of 1.6 to 1.8 times the measured one, though two of LaLuO₃ had a third too little. So a rise in κ that comes from adding either may not be real.", "atoms_in_the_cell": {"Hf": 14, "La": 2, "N": 22, "O": 40, "Zr": 21}, "density_g_per_cm3": 7.205, "youngs_modulus_gpa": 148.871, "mean_coordination": 6.135, "mean_bond_length_angstrom": 2.163, "formation_energy_ev_per_atom": -2.947, "static_dielectric_constant": 24.815, "refractive_index": 2.439, "tauc_gap_ev": 3.218, "bulk_modulus_gpa": 134.199, "shear_modulus_gpa": 56.6, "electronic_dielectric_constant": 5.588, "hse06_gap_between_levels_at_gamma_ev": 2.91, "failures": [], "structure_from_the_learned_potential": {"cubic_cell_side_angstrom": 10.916, "positions_angstrom": {"Hf": [[2.584, 3.473, 8.667], [8.973, 1.48, 3.346], [7.142, 4.897, 3.066], [0.3, 9.004, 10.364], [3.982, 4.922, 2.785], [1.446, 4.036, 0.83], [9.427, 6.436, 0.377], [10.819, 5.477, 8.261], [3.581, 0.377, 6.528], [6.325, 8.5, 0.56], [0.872, 0.885, 8.968], [5.564, 1.603, 0.465], [4.986, 5.219, 10.642], [6.951, 8.446, 6.329]], "La": [[3.218, 9.981, 1.052], [8.685, 3.149, 10.503]], "N": [[9.41, 4.57, 7.073], [6.952, 1.636, 9.714], [8.297, 8.711, 4.752], [1.149, 4.724, 9.758], [0.203, 5.785, 1.455], [2.58, 1.434, 8.017], [3.122, 9.219, 6.488], [6.014, 6.555, 6.875], [4.594, 0.855, 2.182], [9.934, 0.046, 2.164], [1.658, 8.167, 0.774], [6.635, 3.836, 6.8], [0.132, 9.924, 8.415], [5.536, 1.104, 7.288], [7.3, 9.805, 1.951], [10.485, 1.637, 7.657], [10.25, 0.875, 4.805], [2.551, 8.11, 9.024], [10.741, 3.013, 1.81], [3.198, 5.504, 0.923], [5.494, 9.062, 4.886], [10.647, 8.484, 3.331]], "O": [[9.057, 5.447, 9.577], [4.928, 8.759, 1.968], [0.337, 6.135, 4.285], [2.807, 6.364, 3.681], [9.923, 1.048, 10.479], [3.36, 4.008, 4.658], [2.421, 9.001, 3.563], [1.801, 0.551, 2.508], [4.093, 3.774, 7.357], [9.608, 8.576, 0.565], [4.719, 1.047, 4.835], [8.56, 4.758, 1.422], [7.499, 9.568, 10.154], [4.469, 3.072, 10.219], [8.689, 6.212, 3.675], [7.887, 10.086, 7.327], [7.575, 1.688, 1.343], [1.35, 10.698, 10.74], [5.963, 3.574, 4.208], [8.631, 7.228, 6.977], [3.648, 5.566, 9.121], [2.833, 3.268, 2.232], [6.61, 4.582, 9.457], [5.71, 4.513, 1.576], [5.375, 7.175, 10.183], [0.013, 7.118, 9.641], [8.349, 1.731, 6.222], [5.108, 10.746, 10.54], [1.579, 2.347, 10.519], [1.306, 4.184, 7.177], [7.249, 0.781, 4.008], [0.607, 6.768, 6.789], [3.412, 6.419, 6.251], [2.213, 0.69, 5.036], [7.596, 7.124, 1.288], [0.441, 3.707, 4.632], [5.559, 9.027, 7.971], [8.606, 3.482, 3.82], [0.023, 9.3, 5.812], [5.491, 5.972, 3.886]], "Zr": [[9.697, 10.869, 6.716], [6.512, 2.023, 5.544], [7.65, 5.444, 7.745], [5.719, 2.877, 8.41], [0.412, 1.198, 1.134], [1.266, 7.361, 2.612], [4.298, 7.447, 8.088], [3.752, 8.083, 4.817], [3.238, 1.712, 3.545], [10.221, 4.661, 3.09], [10.093, 2.892, 6.144], [6.455, 10.734, 8.698], [8.451, 10.83, 0.572], [5.108, 4.932, 5.849], [9.884, 7.466, 5.313], [1.778, 5.144, 5.399], [8.661, 8.454, 2.8], [2.095, 6.585, 10.347], [1.387, 8.622, 7.39], [0.581, 10.368, 3.942], [5.816, 10.366, 3.335]]}}, "structure_relaxed_by_dft": {"cubic_cell_side_angstrom": 10.914, "positions_angstrom": {"Hf": [[2.514, 3.46, 8.644], [8.877, 1.541, 3.118], [7.115, 4.858, 3.214], [0.551, 8.967, 10.211], [3.973, 4.909, 2.84], [1.442, 4.0, 0.858], [9.458, 6.615, 0.389], [10.793, 5.487, 8.281], [3.578, 0.314, 6.552], [6.273, 8.623, 0.48], [0.853, 0.898, 8.92], [5.84, 1.364, 0.64], [5.021, 5.15, 10.709], [6.894, 8.386, 6.271]], "La": [[3.246, 9.977, 1.149], [8.696, 3.3, 10.674]], "N": [[9.386, 4.459, 7.246], [7.181, 1.304, 9.843], [8.096, 8.744, 4.487], [1.104, 4.679, 9.775], [0.232, 5.802, 1.427], [2.617, 1.412, 8.022], [3.043, 9.161, 6.465], [5.95, 6.499, 6.949], [4.625, 0.809, 2.274], [9.911, 0.052, 2.025], [1.799, 8.132, 0.764], [6.634, 3.771, 6.869], [0.135, 9.933, 8.364], [5.534, 1.057, 7.362], [7.237, 10.349, 1.564], [10.634, 1.588, 7.436], [10.139, 0.877, 4.675], [2.375, 8.008, 8.96], [10.647, 3.001, 1.786], [3.198, 5.369, 0.936], [5.4, 9.125, 4.979], [10.611, 8.528, 3.226]], "O": [[8.98, 5.569, 9.643], [5.079, 8.784, 2.102], [0.317, 6.195, 4.21], [2.786, 6.341, 3.668], [10.039, 1.233, 10.35], [3.339, 4.009, 4.75], [2.429, 8.988, 3.532], [1.81, 0.587, 2.516], [4.161, 3.714, 7.535], [9.747, 8.819, 0.349], [4.714, 1.041, 4.916], [8.556, 4.984, 1.54], [7.577, 9.329, 9.923], [4.801, 2.895, 10.465], [8.642, 5.997, 3.973], [7.831, 9.983, 7.228], [7.493, 2.251, 1.522], [1.414, 10.711, 10.722], [5.922, 3.525, 4.268], [8.56, 7.174, 6.796], [3.65, 5.516, 9.179], [2.76, 3.273, 2.358], [6.641, 4.506, 9.509], [5.732, 4.812, 1.688], [5.361, 7.138, 10.3], [10.906, 7.056, 9.726], [8.321, 1.64, 6.354], [5.174, 10.403, 10.572], [1.67, 2.355, 10.526], [1.332, 4.24, 7.189], [7.265, 0.805, 4.033], [0.488, 6.726, 6.711], [3.354, 6.388, 6.282], [2.191, 0.65, 5.057], [7.804, 7.538, 1.348], [0.396, 3.753, 4.634], [5.451, 8.946, 7.901], [8.639, 3.424, 3.928], [10.852, 9.317, 5.723], [5.456, 5.951, 4.06]], "Zr": [[9.652, 10.875, 6.636], [6.513, 1.973, 5.603], [7.621, 5.41, 7.8], [5.757, 2.768, 8.521], [0.429, 1.188, 1.104], [1.273, 7.38, 2.595], [4.199, 7.369, 8.069], [3.75, 8.05, 4.797], [3.243, 1.706, 3.605], [10.17, 4.706, 3.081], [9.99, 2.896, 6.063], [6.406, 10.566, 8.65], [8.595, 10.745, 0.037], [5.066, 4.857, 5.937], [9.706, 7.463, 5.083], [1.715, 5.178, 5.393], [8.752, 9.036, 2.579], [2.104, 6.484, 10.381], [1.282, 8.581, 7.246], [0.576, 10.433, 3.94], [5.869, 10.347, 3.389]]}}, "run_times": ["melt and quench on the learned potential PET-MAD-S 1.6 (with VASP's single points, to correct its pressure), 6 runs (96 to 99 atoms): 3,620 to 8,509 s each on 4 vCPUs (AMD EPYC, Intel Xeon).", "r²SCAN+rVV10 relaxation in VASP, 6 runs (96 to 99 atoms): 301 to 4,783 s each on 16 vCPUs (AMD EPYC, Intel Xeon).", "r²SCAN response to a field in VASP, 4 runs (96 to 99 atoms): 1,646 to 3,943 s each on 16 vCPUs (AMD EPYC, Intel Xeon).", "r²SCAN+rVV10 force constants in VASP, 4 runs (96 to 99 atoms): 591 to 990 s each on 16 vCPUs (AMD EPYC, Intel Xeon).", "r²SCAN+rVV10 elastic constants in VASP, 6 runs (96 to 99 atoms): 1,003 to 2,867 s each on 16 vCPUs (AMD EPYC, Intel Xeon).", "HSE06 levels in VASP, 4 runs (96 to 99 atoms): 222 to 506 s each on 16 vCPUs (AMD EPYC, Intel Xeon).", "r²SCAN optical spectrum in VASP, 4 runs (96 to 99 atoms): 1,164 to 1,830 s each on 16 vCPUs (AMD EPYC, Intel Xeon)."]}